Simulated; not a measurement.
{"formula": "Zr4InSnC2", "space_group": "P-6m2", "property": "electric field gradients and quadrupole couplings", "method": {"name": "r²SCAN", "program": "dft", "known_error": "In our tests on 74 crystals, 83 quadrupole couplings of various elements lay typically 10% from the measured ones, and within 25% four times in five, though small ones can be far off."}, "notes": ["The gradients are for atoms at rest. Vzz is the tensor's principal value of largest size. A coupling is the size of eQVzz/h, for the isotope's tabulated quadrupole moment Q (Stone, IAEA, INDC(NDS)-0833, 2021). A site's number counts its element's sites in the structure's order.", "Spin–orbit coupling is left out, which can move the gradients at and beside In and Sn. In our tests it moved some heavy elements' by next to nothing, and Bi's in Bi₂Se₃ by over half.", "At Zr1, Zr2, Sn and C, a coarser mesh of k-points may change the gradient by up to a quarter, or by 0.04 × 10²¹ V/m² where it is small."], "values": {"sites": {"Zr1": {"Vzz_1e21_V_per_m2": 3.83, "asymmetry": 0.0, "isotope": "91Zr", "quadrupole_coupling_size_MHz": 16.3, "highest_NQR_line_MHz": 4.89}, "Zr2": {"Vzz_1e21_V_per_m2": 4.78, "asymmetry": 0.0, "isotope": "91Zr", "quadrupole_coupling_size_MHz": 20.3, "highest_NQR_line_MHz": 6.1}, "In": {"Vzz_1e21_V_per_m2": -26.3, "asymmetry": 0.0, "Vzz_axis": "along c", "isotope": "115In", "quadrupole_coupling_size_MHz": 490, "highest_NQR_line_MHz": 81.7}, "Sn": {"Vzz_1e21_V_per_m2": -32.3, "asymmetry": 0.0}, "C": {"Vzz_1e21_V_per_m2": 0.12, "asymmetry": 0.0}}}, "structure": {"cell": {"a": 3.374, "c": 14.809}, "sites": [["Zr", "2g", 0, 0, 0.3365], ["Zr", "2h", "1/3", "2/3", 0.1693], ["In", "1a", 0, 0, 0], ["Sn", "1d", "1/3", "2/3", 0.5], ["C", "2i", "2/3", "1/3", 0.252]], "relaxed_in": "r²SCAN", "starting_structure": "a calculated one from the Open Quantum Materials Database"}, "ground_state": {"method": "r²SCAN", "program": "dft", "energy_above_hull_meV_per_atom": 0, "magnetic_order": "none"}, "notes_on_the_results": {"notes": ["By Löwdin's projections, In's p orbital along the axis of Vzz holds 1.07 electrons, and the two across it 0.63 each on average. These counts move charge from anions to cations, so they compare only between sites with like neighbours, and to about 0.03 electron. In our tests such counts followed large changes of a gradient, but not always those of about 10%."]}, "run_times": {"this_property": ["r²SCAN single point with electric field gradients (8 atoms, 3,456 k-points): 13 s on 16 vCPUs (AMD EPYC).", "r²SCAN single point with electric field gradients (8 atoms, 1,805 k-points): 22 s on 4 vCPUs (AMD EPYC).", "r²SCAN single point (8 atoms, 900 k-points): 26 s on 4 vCPUs (AMD EPYC).", "Together these used 6.7 vCPU-minutes."]}}